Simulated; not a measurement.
{"formula": "Rb4Cd2PbSn", "space_group": "Amm2", "property": "Mössbauer parameters", "of": {"nucleus": "119Sn"}, "method": {"name": "r²SCAN", "program": "dft", "known_error": "In our tests its isomer shifts missed 27 measured ones by 0.12 mm/s on average, and its splittings were typically a quarter off, and too large for tin(II)."}, "notes": ["The parameters are for atoms at rest. Velocities are for the γ ray of 23.87 keV. The splitting has the sign of eQVzz, for the excited level's tabulated quadrupole moment Q of −132 mb (Stone, IAEA, INDC(NDS)-0833, 2021).", "The isomer shift is against CaSnO₃ or SnO₂, from the density at the nucleus by a straight line that is fitted to the measured shifts of 27 sites. How well it ranks similar crystals hasn't been tested.", "Spin–orbit coupling is left out, which can move the gradients at and beside Pb and Sn. In our tests it moved some heavy elements' by next to nothing, and Bi's in Bi₂Se₃ by over half.", "The remaining notes are on the crystal's structure and ground state.", "Without spin–orbit coupling, the gap in r²SCAN of a compound of Pb, Bi or Po can be far wider than the real one, as it is in PbTe and Bi₂Te₃."], "values": {"sites": {"Sn": {"isomer_shift_mm_per_s": 2.08, "quadrupole_splitting_mm_per_s": 0.42, "Vzz_1e21_V_per_m2": -4.66, "asymmetry": 0.76, "Vzz_axis": "along b"}}}, "structure": {"cell": {"a": 6.759, "b": 11.486, "c": 8.768}, "sites": [["Rb", "4d", 0, 0.1697, 0], ["Rb", "4e", 0.5, 0.1712, 0.2919], ["Cd", "4c", 0.2515, 0, 0.6499], ["Pb", "2a", 0, 0, 0.39], ["Sn", "2b", 0.5, 0, 0.9032]], "relaxed_in": "r²SCAN", "starting_structure": "a calculated one from the Open Quantum Materials Database"}, "ground_state": {"method": "r²SCAN", "program": "dft", "energy_above_hull_meV_per_atom": 0, "magnetic_order": "none"}, "notes_on_the_results": {"notes": ["By Löwdin's projections, Sn's valence shell holds 1.74 s and 3.95 p electrons, of which the p orbital along the axis of Vzz holds 1.41 electrons, and the two across it 1.27 each on average. These counts move charge from anions to cations, so they compare only between sites with like neighbours, and to about 0.03 electron. In our tests an imbalance of under 0.2 electron followed the gradient poorly. In a few test crystals an s electron was worth about +3.6 mm/s of shift, and a p electron −0.4."]}, "run_times": {"this_property": ["r²SCAN single point with electric field gradients (8 atoms, 144 k-points): 36 s on 4 vCPUs (Intel Xeon).", "r²SCAN single point (8 atoms, 144 k-points): 33 s on 4 vCPUs (Intel Xeon).", "Together these used 4.6 vCPU-minutes."]}}